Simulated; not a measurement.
{"formula": "ZnSn(BO3)2", "space_group": "R-3", "property": "orbital make-up of the electronic states", "method": {"name": "r²SCAN, with Löwdin's projections of the states", "program": "our DFT code", "known_error": "In our tests on 61 crystals, our DFT code and VASP agreed within 0.05 eV on a centre and 1 point on a share nine times in ten, but another choice of orbitals often changes a share by 10 to 60% of itself, and typically moves a centre by 0.1 eV, or by 0.3 for an early metal's d and 0.7 for a metal's p."}, "notes": ["Our DFT code projects the states on free atoms' orbitals, made orthogonal by Löwdin's method, and our own script averages over energy, so counts and shares are approximate.", "A shell's centre is the mean energy of the middle 80% of its filled states, over all its element's atoms, and its marks are the means around their 10% and 90% points. Its count includes its share of the bonds, so a formally empty shell has one too.", "What a shell has below the lowest energy that is counted, as in the 2s bands of N, O and F, is left out, so its count can be short.", "In our tests against measurement (in arXiv:1505.05245 and arXiv:2007.11150), r²SCAN put the d states of Zn and Cd 1.6 to 3.2 eV too high.", "Energies are from the valence-band top, and states are counted down to −12 eV, or −17 for Zn 3d and Sn 5s. A shell may have gaps between its marks, so its centre is a mean and needn't be a level. Weight in a distant band can pull a mark far out, and the centre too.", "The shares of the highest filled and the lowest empty state are means over any states that are degenerate with them. Those within 0.3 eV can differ, since a flatter band nearby can outweigh that state.", "These states are calculated without spin–orbit coupling, which would split Sn 5p.", "The remaining notes are on the crystal's structure and ground state.", "The gap in r²SCAN is typically 20 to 30% too narrow, by our tests."], "caution": "Some of these results are doubtful; see the notes after them.", "structure": {"cell": {"a": 4.727, "c": 14.937}, "sites": [["Zn", "3a", 0, 0, 0], ["Sn", "3b", 0, 0, 0.5], ["B", "6c", 0, 0, 0.2484], ["O", "18f", 0.0047, 0.2935, 0.2483]], "relaxed_in": "r²SCAN", "starting_structure": "a calculated one, made by putting other elements into a structure from the Materials Project or the Crystallography Open Database and relaxing it with the learned potential PET-OMat"}, "values": {"filled_shells": {"Zn 3d": {"electrons_per_atom": 10.0, "centre_eV": -3.79, "lower_mark_eV": -5.1, "upper_mark_eV": -1.8}, "Sn 5s": {"electrons_per_atom": 0.7, "centre_eV": -7.37, "lower_mark_eV": -8.1, "upper_mark_eV": -3.5}, "Sn 5p": {"electrons_per_atom": 0.9, "centre_eV": -4.92, "lower_mark_eV": -6.7, "upper_mark_eV": -1.9}, "B 2p": {"electrons_per_atom": 1.0, "centre_eV": -4.69, "lower_mark_eV": -6.5, "upper_mark_eV": -2.1}, "O 2p": {"electrons_per_atom": 5.0, "centre_eV": -3.07, "lower_mark_eV": -6.4, "upper_mark_eV": -0.6}}, "shares_within_0.3_eV_of_the_valence_band_top_percent": {"O 2p": 88, "Zn 3d": 9, "the rest": 2}, "shares_within_0.3_eV_of_the_conduction_band_bottom_percent": {"Sn 5s": 35, "O 2p": 12, "B 2p": 2, "Sn 5p": 1, "the rest": 50}, "shares_of_the_highest_filled_state_percent": {"O 2p": 88, "Zn 3d": 10, "the rest": 2}, "shares_of_the_lowest_empty_state_percent": {"Sn 5s": 34, "O 2p": 9, "B 2p": 1, "the rest": 56}}, "ground_state": {"method": "r²SCAN", "program": "our DFT code", "energy_above_hull_meV_per_atom": 12, "magnetic_order": "none"}, "notes_on_the_results": {"notes": ["The rest of the states lies in shells that aren't named, such as most elements' outer s, or in no orbital, as between the atoms. At the conduction-band bottom it is so large that the named shells are a poor description. Most metals' empty p shells aren't projected on, so their neighbours' counts and shares take in part of that weight."]}, "run_times": {"this_property": ["Our DFT code, r²SCAN single point with density of states (10 atoms, 7×7×7 k-mesh, 14×14×14 k-mesh for the density of states): 12 s on 16 vCPUs (AMD EPYC)."]}}